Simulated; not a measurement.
{"formula": "SrPt2Cd4", "space_group": "P4_2/mnm", "property": "plasma frequency and Fermi velocity", "method": {"name": "r²SCAN", "program": "The DFT code and BoltzTraP2 26.3.1", "known_error": "In our tests on 28 metals, its plasma frequencies missed the measured ones by 13% in the median and were mostly too high, most of all in the magnets Fe and FeSn, at 1.7 and 2.6 times the measured."}, "notes": ["BoltzTraP2 interpolated the bands from 3120 irreducible k-points. The sums over the Fermi surface are at 300 K, without spin–orbit coupling. The plasma frequency is Drude's, unscreened. All electrons are taken to have one mean free path λ, which isn't calculated. Correlations that make electrons heavier are left out."], "structure": {"cell": {"a": 8.287, "c": 4.47}, "sites": [["Sr", "2a", 0, 0, 0], ["Pt", "4f", 0.2811, 0.2811, 0], ["Cd", "8i", 0.1575, 0.5915, 0]], "relaxed_in": "r²SCAN", "starting_structure": "a measured one from the Crystallography Open Database"}, "values": {"plasma_frequency_eV": 5.33, "rms_fermi_velocity_1e5_m_per_s": 8.59, "resistivity_times_mean_free_path_1e-16_ohm_m2": 15.5, "lowest_plasma_frequency_eV": 4.89, "highest_plasma_frequency_eV": 6.13, "resistivity_times_mean_free_path_along_best_axis_1e-16_ohm_m2": 11.6, "resistivity_times_mean_free_path_along_worst_axis_1e-16_ohm_m2": 18.6}, "ground_state": {"method": "r²SCAN", "program": "dft", "energy_above_hull_meV_per_atom": 0, "magnetic_order": "none"}, "notes_on_the_results": {"notes": ["The plasma frequency is 4.89 eV in the ab plane and 6.13 along c, with a root mean square of 5.33. On their own k-mesh, these sums have 0.32 states per eV and atom at the Fermi level.", "The resistivity times λ is 18.6 × 10⁻¹⁶ Ω m² in the ab plane and 11.6 along c, with a harmonic mean of 15.5."]}, "run_times": {"this_property": ["r²SCAN single point with band energies, 13 runs (14 atoms, 160 k-points): from 13 s (bands at 36 k-points) to 56 s (bands at 1,040 k-points) on 16 vCPUs (AMD EPYC), summing to 7.8 min.", "BoltzTraP2, band interpolation and Boltzmann transport, 6 runs (14 atoms, 8 bands): from 4 s (36 irreducible k-points) to 95 s (3,120 irreducible k-points) on 4 vCPUs (AMD EPYC), summing to 2.4 min.", "Together these used 2.2 vCPU-hours."]}}